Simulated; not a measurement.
{"formula": "Sc4Ir2ZnGa", "space_group": "R-3m", "property": "Mössbauer parameters", "of": {"nucleus": "193Ir"}, "method": {"name": "r²SCAN", "program": "dft", "known_error": "These runs use's own PAW data, which differ from the ground state's."}, "notes": ["Spin–orbit coupling is left out, which can move the gradients at and beside Ir. In our tests it moved some heavy elements' by next to nothing, and Bi's in Bi₂Se₃ by over half."], "structure": {"cell": {"a": 4.617, "c": 22.648}, "sites": [["Sc", "6c", 0, 0, 0.1241], ["Sc", "6c", 0, 0, 0.3742], ["Ir", "6c", 0, 0, 0.2502], ["Zn", "3a", 0, 0, 0], ["Ga", "3b", 0, 0, 0.5]], "relaxed_in": "r²SCAN", "starting_structure": "a calculated one from the Alexandria database"}, "values": {"sites": {"Ir": {"isomer_shift_mm_per_s": 1.73, "quadrupole_splitting_mm_per_s": -0.04, "Vzz_1e21_V_per_m2": -0.28, "asymmetry": 0, "Vzz_axis": "along c (towards a neighbouring Sc)"}}}, "ground_state": {"method": "r²SCAN", "program": "dft", "energy_above_hull_meV_per_atom": 27, "magnetic_order": "none"}, "notes_on_the_results": {"notes": ["The parameters are for atoms at rest. Velocities are for the γ ray of 73 keV. The splitting has the sign of eQVzz, for the ground level's tabulated quadrupole moment Q of +751 mb (Stone, IAEA, INDC(NDS)-0833, 2021).", "By Löwdin's projections in the DFT code, Ir's d orbitals hold 8.12 electrons, and dxy + dx²−y² − (dxz + dyz)/2 − dz² is 0.00, with z along the axis of Vzz. These counts move charge from anions to cations, so they compare only between sites with like neighbours, and to about 0.03 electron. A positive imbalance makes Vzz more positive, but uneven p orbitals, which aren't counted, often outweigh it.", "The isomer shift is against Ir metal, from the density at the nucleus by a straight line that is fitted to the measured shifts of 7 sites. So few sites make the known error itself unsure, and five of them are complex ions, which we calculated in salts of our own choice."]}, "run_times": {"this_property": ["r²SCAN single point with electric field gradients (8 atoms, 2,916 k-points): 55 s on 4 vCPUs (Intel Xeon).", "r²SCAN single point with electric field gradients on a coarser k-mesh as a check (8 atoms, 1,372 k-points): 31 s on 4 vCPUs (Intel Xeon).", "r²SCAN single point (8 atoms, 784 k-points): 20 s on 4 vCPUs (AMD EPYC).", "Together these used 7.1 vCPU-minutes."]}}